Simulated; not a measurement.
{"formula": "Ni2GeS3", "space_group": "Cc", "property": "relaxed structure and formation energy", "method": {"name": "r²SCAN", "program": "dft", "known_error": "On magnetic metals in our tests, it missed measured formation enthalpies by 0.08 eV per atom and volumes by 2% on average. Its competing phases and elements may have used one too. Put on one zero, their energies agreed within 0.13 meV per atom in nine of ten, but about one magnetic run in fifty ended in another state."}, "notes": ["A learned potential took the relaxation's first steps, and DFT finished it. No distortion of lower symmetry was looked for, except any that an order of spins or orbitals brings, so the crystal may be unstable against one.", "The hull is built from a list of measured and predicted phases of these elements, in the same method. Most of those were relaxed by a learned potential and then loosely by DFT, which in a few left the potential's cell as it was.", "In our tests the cohesive energies of 22 transition metals missed by 0.4 eV per atom on average, and a compound carries its elements' errors in proportion.", "The states at the Fermi level are averaged over about 0.1 eV.", "A label such as Ni1 counts that element's sites, in the structure's order.", "Our list of phases has no other structure of this formula, so none was compared.", "Without a U, r²SCAN can turn an insulating sulfide or selenide with moments into a metal, as r²SCAN did GaV₄S₈ in our tests, though most such metals had no gap in HSE06 either."], "caution": "Some of these results are doubtful; see the notes after them.", "structure": {"cell": {"a": 6.33, "b": 10.995, "c": 6.239, "beta": 109.24}, "sites": [["Ni", "4a", 0, 0.0851, 0], ["Ni", "4a", 0.0047, 0.2492, 0.5063], ["Ge", "4a", 0.018, 0.4103, 0.0218], ["S", "4a", 0.3689, 0.0894, 0.1226], ["S", "4a", 0.372, 0.2587, 0.6351], ["S", "4a", 0.3992, 0.4187, 0.1313]], "relaxed_in": "r²SCAN", "before_relaxation": {"source": "a calculated one from the Alexandria database", "space_group": "Cc", "cell": {"a": 6.412, "b": 11.095, "c": 6.315, "beta": 109.75}, "sites": [["Ni", "4a", 0, 0.0837, 0], ["Ni", "4a", 0.007, 0.2496, 0.505], ["Ge", "4a", 0.0188, 0.4094, 0.0227], ["S", "4a", 0.3676, 0.0917, 0.1191], ["S", "4a", 0.3708, 0.2627, 0.6362], ["S", "4a", 0.4061, 0.4175, 0.1324]]}}, "values": {"formation_energy_eV_per_atom": -0.343, "energy_above_hull_meV_per_atom": 106, "cohesive_energy_eV_per_atom": 4.02, "band_gap_eV": 0.0, "states_at_fermi_level_per_eV_per_atom": 0.62, "unenhanced_sommerfeld_coefficient_mJ_per_K2_per_mol_of_atoms": 1.45, "density_g_per_cm3": 4.64, "volume_Å3_per_atom": 17.08, "magnetic_order": "antiferromagnetic", "kind_of_order_is_decided_in_this_method": false, "net_moment_μB_per_formula_unit": 0.0, "dimensions_of_bonding": 3, "is_polar": true, "nearest_neighbours_Å": {"Ni–S": 2.18, "Ge–S": 2.28}, "neighbours": {"Ni1": "4 S (3 at 2.18 and 1 at 2.21 Å) [NiS₄ tetrahedron, angles 106 to 114°]", "Ni2": "4 S (2 at 2.19 and 2 at 2.20 Å) [NiS₄ tetrahedron]", "Ge": "4 S (1 at 2.28, 1 at 2.29 and 2 at 2.36 Å) [GeS₄ tetrahedron, angles 103 to 116°]", "S1": "2 Ni at 2.20 and 2.21 Å and 2 Ge at 2.36 Å", "S2": "3 Ni (1 at 2.18, 1 at 2.19 and 1 at 2.20 Å) and 1 Ge at 2.29 Å", "S3": "3 Ni (2 at 2.18 and 1 at 2.19 Å) and 1 Ge at 2.28 Å"}, "shortest_distances_of_other_pairs_Å": {"Ni–Ge": 3.49, "Ni–Ni": 3.58, "Ge–Ge": 3.69}, "lowest_mixture_of_other_formulas": [{"formula": "Ni3S4", "space_group": "Fd-3m", "share_of_atoms": 0.5, "formation_energy_eV_per_atom": -0.484, "structure_is_from": "the Materials Project"}, {"formula": "NiGeS", "space_group": "Pmn2_1", "share_of_atoms": 0.357, "formation_energy_eV_per_atom": -0.418, "structure_is_from": "our own calculations"}, {"formula": "GeS2", "space_group": "P2_1/c", "share_of_atoms": 0.143, "formation_energy_eV_per_atom": -0.402, "structure_is_from": "the Materials Project"}], "energy_above_that_mixture_meV_per_atom": 106}, "notes_on_the_results": {"notes": ["Through its 4 S, each Ni shares corners with 7 Ni (Ni–S–Ni 110 to 114°) and 5 Ge. Through its 4 S, Ge shares corners with 10 Ni and 2 Ge (Ge–S–Ge 103°).", "The formation energy is relative to ferromagnetic fcc Ni, diamond Ge and orthorhombic S₈.", "The magnetic order is undecided, since the lowest states are too close to rank with confidence. DFT often gives a metal weak moments that the real one lacks, so this one's may not be real."]}, "run_times": {"relaxation_and_ground_state": ["The learned potential PET-OMat, first guess at the structure, which DFT may not use (12 atoms): 16 s on 4 vCPUs (AMD EPYC).", "r²SCAN single point, 2 runs (12 atoms): 21 s (180 k-points, light settings) and 29 s (60 k-points, spin-polarised) on 4 vCPUs (AMD EPYC).", "r²SCAN single point, 12 runs: from 17 s to 97 s (both of those: 12 atoms, 180 k-points, spin-polarised, light settings) on 16 vCPUs (AMD EPYC), summing to 8.9 min.", "r²SCAN relaxation, 4 runs (spin-polarised): from 53 s (12 atoms, 192 k-points, 5 steps) to 6.0 min (24 atoms, 256 k-points, 7 steps) on 16 vCPUs (AMD EPYC), summing to 9.3 min.", "r²SCAN single point with band energies (24 atoms, 256 k-points, bands at 200 k-points, spin-polarised): 3.4 min on 16 vCPUs (AMD EPYC).", "Together these used 5.8 vCPU-hours."]}}